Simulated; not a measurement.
{"formula": "Ba2MnPtO6", "space_group": "P-3m1", "property": "electronic permittivity and Born charges", "method": {"name": "HSE06 perturbation theory, with the ions held, on the structure from r²SCAN+U (U = 1.7 eV on Mn), in its magnetic order and averaged over that order's domains", "program": "dft", "known_error": "In our tests of HSE06 on 15 magnetic insulators, beside four in which it gave no value or didn't finish, the electronic permittivity was typically 6% from the measured one, and no crystal's mean error was much over 10%, except in two compounds of Eu, whose values were 20 and 51% too high."}, "notes": ["The indices and the reflectance, at normal incidence, hold well below the gap and above the vibrations, and the polarisability is by Clausius and Mossotti's relation. A single permittivity is a mean over directions, and the single index and the reflectance follow from the mean electronic permittivity. The principal indices are listed lowest first, and the birefringence is their spread.", "Tensors have x along a and y in the plane of a and b, and a Born tensor is that of the atom at its site's listed position, with a row for each direction of the field.", "The values leave out spin–orbit coupling.", "The remaining notes are on the crystal's structure and ground state.", "In our tests on oxides, the gap in r²SCAN with a U missed measured ones by 0.5 eV on average, and was about as often too wide as too narrow.", "r²SCAN+U can choose the wrong magnetic order, or give one to a crystal that really has none."], "caution": "Some of these results are doubtful; see the notes after them.", "values": {"electronic_permittivity": 4.57, "refractive_index": 2.14, "principal_refractive_indices": [1.944, 1.944, 2.478], "birefringence": 0.533, "reflectance_below_the_gap": 0.131, "electronic_polarisability_Å3_per_formula_unit": 18.8, "electronic_permittivity_tensor": [[3.78, 0, 0], [0, 3.78, 0], [0, 0, 6.14]], "born_charges_e": [{"site": "Ba", "mean": 3.0, "tensor": [[3.2, 0, 0], [0, 3.2, 0], [0, 0, 2.58]]}, {"site": "Mn", "mean": 3.75, "tensor": [[2.13, 0, 0], [0, 2.13, 0], [0, 0, 6.97]]}, {"site": "Pt", "mean": 2.43, "tensor": [[1.32, 0, 0], [0, 1.32, 0], [0, 0, 4.65]]}, {"site": "O", "mean": -2.03, "tensor": [[-1.86, 0.37, -0.03], [0.37, -1.43, 0.02], [-0.12, 0.07, -2.8]]}]}, "structure": {"cell": {"a": 5.712, "c": 5.12}, "sites": [["Ba", "2d", "1/3", "2/3", 0.2364], ["Mn", "1a", 0, 0, 0], ["Pt", "1b", 0, 0, 0.5], ["O", "6i", 0.1511, 0.8489, 0.7667]], "relaxed_in": "r²SCAN+U (U = 1.7 eV on Mn)", "starting_structure": "a calculated one from the Alexandria database"}, "ground_state": {"method": "r²SCAN+U", "program": "dft", "energy_above_hull_meV_per_atom": 16, "magnetic_order": "antiferromagnetic"}, "notes_on_the_results": {"notes": ["The structure's stability wasn't tested in HSE06. In r²SCAN+U a vibration at Γ is imaginary, at 37i cm⁻¹."]}, "run_times": {"this_property": ["HSE06 single point (20 atoms, 18 k-points, spin-polarised): 41 s on 16 vCPUs (Intel Xeon).", "HSE06 DFPT permittivity and Born charges with their ground state (20 atoms, 18 k-points, further k-points of its own for the field's response, spin-polarised): 4.6 min on 32 vCPUs (Intel Xeon).", "Together these used 2.6 vCPU-hours."]}}